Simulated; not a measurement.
{"formula": "Cs2Au2SnS4", "space_group": "Fddd", "property": "spin–orbit splittings at the band edges", "method": {"name": "r²SCAN with spin–orbit coupling", "program": "dft", "known_error": "In our tests on 11 semiconductors with no atom heavier than tellurium, r²SCAN's split-off energies were typically 5% under the measured ones (in Carrier and Wei, arXiv:cond-mat/0403409), while its gaps are usually too narrow, and its spin splittings have had only one test against measurement (Sakano et al., arXiv:1205.3005)."}, "notes": ["The bands, and so the gap, were made self-consistent with spin–orbit coupling, with no atom moved.", "The crystal has an inversion, which with time reversal keeps every level twofold, so no band's spins are split.", "Coordinates of k are in the reciprocal axes of the conventional cell.", "The remaining notes are on the crystal's structure and ground state.", "The gap in r²SCAN+rVV10 is typically 20 to 30% too narrow, by our tests.", "With spin–orbit coupling a gap in r²SCAN+rVV10 is usually too narrow, so it needn't be nearer the real one than the gap without."], "structure": {"origin_choice": 2, "cell": {"a": 6.146, "b": 14.191, "c": 24.404}, "sites": [["Cs", "16g", 0.125, 0.125, 0.3075], ["Au", "16g", 0.125, 0.125, 0.5605], ["Sn", "8a", 0.125, 0.125, 0.125], ["S", "32h", 0.0851, 0.2719, 0.4344]], "relaxed_in": "r²SCAN+rVV10", "starting_structure": "a measured one from the Crystallography Open Database"}, "values": {"r²SCAN_gap_without_the_coupling_eV": 2.35, "r²SCAN_gap_with_the_coupling_eV": 2.2, "valence_top_at": "near k = (0.56, 0.06, 0.02)", "conduction_bottom_at": "Γ", "valence_spin_splitting_meV": 0, "valence_spin_splitting_coefficient_α_eV_Å": 0, "conduction_spin_splitting_meV": 0, "conduction_spin_splitting_coefficient_α_eV_Å": 0}, "ground_state": {"method": "r²SCAN+rVV10", "program": "dft", "energy_above_hull_meV_per_atom": 0, "magnetic_order": "none"}, "notes_on_the_results": {"notes": ["Without the coupling, the valence edge at the zone-boundary point k = (0.5, 0.5, 0.5) has three levels within 156 meV. With it, the second pair of levels there lies 90 meV lower than the first, and the third 228 meV lower. The closest fit to one threefold level has a split-off energy of 144 meV. That doesn't count as a value, since without the coupling another level lies only 93 meV beyond them, and may be among those pairs.", "Without the coupling, the conduction edge isn't a threefold level that lies clear of the other bands, so it gets no split-off energy."]}, "run_times": {"this_property": ["r²SCAN single point, 2 runs (18 atoms): 16 s (20 k-points) and 30 s (80 k-points) on 4 vCPUs (AMD EPYC).", "r²SCAN single point with band energies, 2 runs (18 atoms, 20 k-points): 12 s (bands at 27 k-points) and 20 s (bands at 45 k-points) on 16 vCPUs (AMD EPYC).", "r²SCAN single point with band energies (18 atoms, 20 k-points, bands at 15 k-points): 16 s on 4 vCPUs (AMD EPYC).", "r²SCAN+SOC single point with band energies (18 atoms, 20 k-points, with a search for the band edges over many further k-points): 33 s on 16 vCPUs (AMD EPYC).", "Together these used 21 vCPU-minutes."]}}